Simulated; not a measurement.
{"formula": "Sc5CuIn4", "space_group": "P4/mmm", "property": "plasma frequency and Fermi velocity", "method": {"name": "r²SCAN", "program": "The DFT code and BoltzTraP2 26.3.1", "known_error": "In our tests on 28 metals, its plasma frequencies missed the measured ones by 13% in the median and were mostly too high, most of all in the magnets Fe and FeSn, at 1.7 and 2.6 times the measured."}, "notes": ["BoltzTraP2 interpolated the bands from 264 irreducible k-points. The sums over the Fermi surface are at 300 K, without spin–orbit coupling. The plasma frequency is Drude's, unscreened. All electrons are taken to have one mean free path λ, which isn't calculated. Correlations that make electrons heavier are left out.", "These are the figures of the magnetic order that is given, and can change much with that order.", "The remaining notes are on the crystal's structure and ground state.", "r²SCAN can give a metal moments that are too large, or that the real one lacks, and can choose the wrong order."], "caution": "The crystal's structure or ground state is in some doubt; see the notes after the results.", "structure": {"cell": {"a": 3.255, "c": 20.084}, "sites": [["Sc", "1a", 0, 0, 0], ["Sc", "2g", 0, 0, 0.2126], ["Sc", "2g", 0, 0, 0.4218], ["Cu", "1d", 0.5, 0.5, 0.5], ["In", "2h", 0.5, 0.5, 0.1064], ["In", "2h", 0.5, 0.5, 0.3176]], "relaxed_in": "r²SCAN", "starting_structure": "a calculated one from the Alexandria database"}, "values": {"plasma_frequency_eV": 3.39, "rms_fermi_velocity_1e5_m_per_s": 4.05, "resistivity_times_mean_free_path_1e-16_ohm_m2": 19.1, "lowest_plasma_frequency_eV": 2.52, "highest_plasma_frequency_eV": 3.76, "resistivity_times_mean_free_path_along_best_axis_1e-16_ohm_m2": 15.9, "resistivity_times_mean_free_path_along_worst_axis_1e-16_ohm_m2": 31.7, "spin_polarisation_of_current_percent": -3}, "ground_state": {"method": "r²SCAN", "program": "dft", "energy_above_hull_meV_per_atom": 17, "magnetic_order": "ferrimagnetic", "kind_of_order_is_decided_in_this_method": false}, "notes_on_the_results": {"notes": ["The plasma frequency is 3.76 eV in the ab plane and 2.52 along c, with a root mean square of 3.39.", "The resistivity times λ is 15.9 × 10⁻¹⁶ Ω m² in the ab plane and 31.7 along c, with a harmonic mean of 19.1.", "The mean plasma frequency is 2.36 eV for the majority spin and 2.44 eV for the minority spin, which add in squares. In these sums the two spins have 0.29 and 0.28 states per eV and atom, with root-mean-square velocities of 3.92 and 4.18 × 10⁵ m/s. With one relaxation time, the current's spin polarisation is 3%, in favour of the minority spin.", "The remaining notes are on the crystal's structure and ground state.", "The magnetic order is undecided, since the lowest states are too close to rank with confidence."]}, "run_times": {"this_property": ["r²SCAN single point with band energies, 5 runs (10 atoms, 484 k-points, spin-polarised): from 18 s (bands at 56 k-points) to 34 s (bands at 320 k-points) on 16 vCPUs (AMD EPYC), summing to 2.2 min.", "BoltzTraP2, band interpolation and Boltzmann transport, 3 runs (10 atoms, 19 bands): from 8 s (56 irreducible k-points) to 9 s (264 irreducible k-points) on 4 vCPUs (AMD EPYC), summing to 26 s.", "Together these used 36 vCPU-minutes."]}}